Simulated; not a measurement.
{"formula": "Cr2(PO4)3", "space_group": "R-3c", "property": "magnetic moments under pressure", "method": {"name": "r²SCAN+U (U = 1 eV on Cr), from cells of slightly less and more volume with the shape and atoms relaxed, at 0 K", "program": "dft", "known_error": "In our tests of r²SCAN on three strongly magnetic metals, the net moment's fall with pressure was within 12% of the measured one in two of them, but three times too small in YFe₂, and in 29 crystals whose d ln m/d ln V was 1 or more, another meta-GGA found no magnetic order in half, and typically differed by a factor of two in the rest."}, "notes": ["The remaining notes are on the crystal's structure and ground state.", "r²SCAN+U can choose the wrong magnetic order, or give one to a crystal that really has none."], "caution": "Some of these results are doubtful; see the notes after them.", "structure": {"cell": {"a": 8.418, "c": 20.819}, "sites": [["Cr", "12c", 0, 0, 0.1386], ["P", "18e", 0.2846, 0, 0.25], ["O", "36f", 0.0173, 0.1932, 0.1895], ["O", "36f", 0.0251, 0.1898, 0.9145]], "relaxed_in": "r²SCAN+U (U = 1 eV on Cr)", "starting_structure": "a calculated one from the Alexandria database"}, "values": {"log_moment_slope_with_log_volume": 0.72, "hydrostatic_bulk_modulus_GPa": 52.9}, "ground_state": {"method": "r²SCAN+U", "program": "dft", "energy_above_hull_meV_per_atom": 81, "magnetic_order": "ferromagnetic"}, "notes_on_the_results": {"notes": ["With 2% less and more volume (steps of 0.02 in ln V), and the shape and atoms relaxed, in the same magnetic order, the pressure changes by +1.08 and −1.04 GPa, which is a bulk modulus of 52.9 GPa. Each 1% of volume changes a by 0.04% and c by 0.93%.", "The integral of the spin density's size, which is 0.33 μB per atom, changes by −1.46% when squeezed and by +1.42% when stretched, so d ln m/d ln V is 0.72. The net moment doesn't change.", "Its elastic constants didn't settle whether the structure is mechanically stable, and these results are for it with its symmetry kept.", "The remaining notes are on the crystal's structure and ground state.", "A distortion to a lower symmetry shifts atoms by up to 0.01 Å, which is averaged out in the structure that is given.", "The crystal comes out as a metal with its U, which suits insulators: a U favours moments, and an order of charges or orbitals that would open a gap can be missed."]}, "run_times": {"this_property": ["r²SCAN+U relaxation in a fixed cell, 9 runs (34 atoms, 6×6×6 k-mesh, spin-polarised): from 68 s (4 steps) to 7.0 min (8 steps) on 16 vCPUs, summing to 32 min."]}}